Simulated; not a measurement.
{"formula": "Fe5O7", "space_group": "Cm", "property": "Raman spectrum", "method": {"name": "harmonic modes at Γ, from force constants by displacements in r²SCAN+U", "program": "The DFT code, with our own scripts for the modes and their symmetries", "known_error": "In our tests on 11 magnets with a gap, ten of them with a U, half of 62 measured Raman lines were met within 1.2%, and nine in ten within 3.8%."}, "notes": ["Only a few kinds of bond are examined in naming a mode's motion, so it may also stretch others.", "Scattering by magnons is left out.", "Wavevectors q are in the reciprocal axes of the conventional cell.", "The remaining notes are on the crystal's structure and ground state.", "In our tests on oxides, the gap in r²SCAN with a U missed measured ones by 0.5 eV on average, and was about as often too wide as too narrow.", "r²SCAN+U can choose the wrong magnetic order, or give one to a crystal that really has none.", "With a U, an order of the d orbitals can distort a crystal far more than it really does."], "caution": "Some of these results are doubtful; see the notes after them.", "values": {"lines_allowed_by_symmetry": 33, "strongest_line_cm-1": null, "strongest_line_percent_of_area": null, "strongest_line_efficiency_1e-9_per_cm_per_sr": null, "total_efficiency_1e-9_per_cm_per_sr": null, "lines": [{"frequency_cm-1": 11, "symmetry": "A″", "kinetic_energy_and_motion": "Fe 68%, O 32%"}, {"frequency_cm-1": 113, "symmetry": "A″", "kinetic_energy_and_motion": "Fe 89%"}, {"frequency_cm-1": 137, "symmetry": "A′", "kinetic_energy_and_motion": "Fe 71%, O 29%"}, {"frequency_cm-1": 141, "symmetry": "A″", "kinetic_energy_and_motion": "Fe 95%"}, {"frequency_cm-1": 144, "symmetry": "A″", "kinetic_energy_and_motion": "Fe 92%"}, {"frequency_cm-1": 151, "symmetry": "A′", "kinetic_energy_and_motion": "Fe 75%, O 25%"}, {"frequency_cm-1": 161, "symmetry": "A′", "kinetic_energy_and_motion": "Fe 88%"}, {"frequency_cm-1": 208, "symmetry": "A′", "kinetic_energy_and_motion": "Fe 84%, O 16%"}, {"frequency_cm-1": 230, "symmetry": "A′", "kinetic_energy_and_motion": "Fe 78%, O 22%"}, {"frequency_cm-1": 242, "symmetry": "A″", "kinetic_energy_and_motion": "O 68%, Fe 32%; stretches Fe–O"}, {"frequency_cm-1": 257, "symmetry": "A′", "kinetic_energy_and_motion": "O 59%, Fe 41%"}, {"frequency_cm-1": 262, "symmetry": "A′", "kinetic_energy_and_motion": "Fe 79%, O 21%"}, {"frequency_cm-1": 278, "symmetry": "A′", "kinetic_energy_and_motion": "Fe 54%, O 46%"}, {"frequency_cm-1": 279, "symmetry": "A″", "kinetic_energy_and_motion": "O 78%, Fe 22%; stretches Fe–O"}, {"frequency_cm-1": 325, "symmetry": "A′", "kinetic_energy_and_motion": "O 55%, Fe 45%; stretches Fe–O"}, {"frequency_cm-1": 329, "symmetry": "A′", "kinetic_energy_and_motion": "O 74%, Fe 26%"}, {"frequency_cm-1": 341, "symmetry": "A″", "kinetic_energy_and_motion": "O 91%; stretches Fe–O"}, {"frequency_cm-1": 346, "symmetry": "A″", "kinetic_energy_and_motion": "O 93%; stretches Fe–O"}, {"frequency_cm-1": 349, "symmetry": "A″", "kinetic_energy_and_motion": "O 93%"}, {"frequency_cm-1": 351, "symmetry": "A′", "kinetic_energy_and_motion": "O 74%, Fe 26%; stretches Fe–O"}, {"frequency_cm-1": 357, "symmetry": "A′", "kinetic_energy_and_motion": "Fe 79%, O 21%"}, {"frequency_cm-1": 382, "symmetry": "A″", "kinetic_energy_and_motion": "O 97%; stretches Fe–O"}, {"frequency_cm-1": 386, "symmetry": "A′", "kinetic_energy_and_motion": "O 77%, Fe 23%; stretches Fe–O"}, {"frequency_cm-1": 405, "symmetry": "A′", "kinetic_energy_and_motion": "O 60%, Fe 40%; stretches Fe–O"}, {"frequency_cm-1": 421, "symmetry": "A″", "kinetic_energy_and_motion": "O 96%; stretches Fe–O"}, {"frequency_cm-1": 444, "symmetry": "A′", "kinetic_energy_and_motion": "O 94%; stretches Fe–O"}, {"frequency_cm-1": 464, "symmetry": "A′", "kinetic_energy_and_motion": "O 94%; stretches Fe–O"}, {"frequency_cm-1": 506, "symmetry": "A′", "kinetic_energy_and_motion": "O 96%"}, {"frequency_cm-1": 519, "symmetry": "A′", "kinetic_energy_and_motion": "O 90%"}, {"frequency_cm-1": 544, "symmetry": "A′", "kinetic_energy_and_motion": "O 94%; stretches Fe–O"}, {"frequency_cm-1": 584, "symmetry": "A′", "kinetic_energy_and_motion": "O 94%; stretches Fe–O"}, {"frequency_cm-1": 611, "symmetry": "A′", "kinetic_energy_and_motion": "O 97%; stretches Fe–O"}, {"frequency_cm-1": 661, "symmetry": "A′", "kinetic_energy_and_motion": "O 93%; stretches Fe–O"}], "optical_modes_by_where_symmetry_allows_them": {"Raman and infrared": "22A′ + 11A″"}}, "structure": {"cell": {"a": 9.618, "b": 2.882, "c": 8.766, "beta": 105.07}, "sites": [["Fe", "2a", 0, 0, 0], ["Fe", "2a", 0.1067, 0, 0.4027], ["Fe", "2a", 0.217, 0, 0.826], ["Fe", "2a", 0.4116, 0, 0.5965], ["Fe", "2a", 0.8072, 0, 0.222], ["O", "2a", 0.0619, 0, 0.6267], ["O", "2a", 0.1435, 0, 0.1956], ["O", "2a", 0.369, 0, 0.0423], ["O", "2a", 0.4572, 0, 0.3697], ["O", "2a", 0.6068, 0, 0.9084], ["O", "2a", 0.7631, 0, 0.4692], ["O", "2a", 0.844, 0, 0.7706]], "relaxed_in": "r²SCAN+U (U = 2.5 eV on Fe)", "starting_structure": "a calculated one from the Materials Project"}, "ground_state": {"method": "r²SCAN+U", "program": "dft", "energy_above_hull_meV_per_atom": 126, "magnetic_order": "ferrimagnetic"}, "notes_on_the_results": {"notes": ["The lines' areas aren't calculated. The DFT code gives a magnet's only in a GGA, and in PBEsol without a U this one has no gap, or almost none.", "The lowest frequency is too near zero to tell whether the crystal would distort, since for such a vibration a real one under 20 cm⁻¹ can't be told from an imaginary one.", "Its harmonic spectrum, by frozen waves, has a mode of 36i cm⁻¹ at q = (0, 0, 1/2), so the crystal may distort at 0 K, and all of this is for the undistorted structure.", "The remaining notes are on the crystal's structure and ground state.", "The crystal's relaxation began in space group C2/m with 12 atoms in the primitive cell, and didn't keep that symmetry."]}, "run_times": {"this_property": ["r²SCAN+U finite-difference Γ-point phonons with their ground state, 2 runs (12 atoms, spin-polarised): 11 min (225 k-points) and 35 min (800 k-points) on 16 vCPUs (Intel Xeon).", "PBEsol single point (12 atoms, 80 k-points, spin-polarised): 13 s on 4 vCPUs (Intel Xeon).", "Together these used 12 vCPU-hours."]}}